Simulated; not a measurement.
{"formula": "CeRuSi3", "space_group": "I4mm", "property": "magnetic ground state among collinear orders", "method": {"name": "r²SCAN", "program": "dft", "known_error": "On compounds of Ce, Yb and the actinides in our tests, it told rightly whether a magnet has a net moment or is an antiferromagnet in 29 of 41, and gave moments to 30 of 43 that have no magnetic order."}, "notes": ["The moments are spins alone, and a site's is that within a sphere whose radius is about 0.4 of its atom's shortest bond.", "r²SCAN leaves the 4f electron of trivalent Ce at the Fermi level, which can make an insulator a metal. A partly filled 4f shell has several states in r²SCAN, and a calculation can end in one that is up to 0.1 eV per atom above the lowest.", "r²SCAN can give a metal moments that are too large, or that the real one lacks, and can choose the wrong order.", "The moment on Ce is the spin alone, without the orbital moment, which opposes the spin and is usually larger."], "caution": "Some of these results are doubtful; see the notes after them.", "values": {"magnetic_order": "antiferromagnetic", "kind_of_order_is_decided_in_this_method": false, "net_moment_μB_per_formula_unit": 0.0, "site_moments_μB": {"Ce": [0.7, -0.7]}, "list_of_orders": [{"order": "parallel spins", "energy_meV_per_magnetic_atom": 0}, {"order": "spins opposed in all of the Ce–Ce pairs at 4.19 Å and half at 5.79 Å", "energy_meV_per_magnetic_atom": 3.2}, {"order": "the ground state's order (spins opposed in half of the Ce–Ce pairs at 4.19 Å and 3/4 at 5.79 Å)", "energy_meV_per_magnetic_atom": 5.1}, {"order": "spins opposed in half of the Ce–Ce pairs at 4.19 Å and half at 5.79 Å", "energy_meV_per_magnetic_atom": 8.9}]}, "structure": {"cell": {"a": 4.193, "c": 9.95}, "sites": [["Ce", "2a", 0, 0, 0], ["Ru", "2a", 0, 0, 0.34], ["Si", "2a", 0, 0, 0.5752], ["Si", "4b", 0, 0.5, 0.2328]], "relaxed_in": "r²SCAN", "starting_structure": "a calculated one from the Materials Project"}, "measured": ["Measurements find no magnetic order (quoted by Smidman et al., arXiv:1309.7840, 2013)."], "ground_state": {"method": "r²SCAN", "program": "dft", "energy_above_hull_meV_per_atom": 0}, "notes_on_the_results": {"notes": ["By their coarse meshes of k-points, the list's energies can be several meV off.", "The magnetic order is undecided, since the lowest states are too close to rank with confidence. One of them has a net moment of 0.7 μB per formula unit, and the values are for another. Spins are opposed in half of the Ce–Ce pairs at 4.19 Å and in 3/4 at 5.79 Å.", "This is the lowest state found from six collinear starts. The list's distances and energies, per Ce, are from rougher runs with fewer k-points, on the structure relaxed from parallel spins. With the two compared states relaxed and with the full k-points, this state lies 0.6 meV per Ce below parallel spins. The list leaves out further states, from +14.3 up."]}}